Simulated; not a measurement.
{"formula": "HfTiNb6", "space_group": "Cmmm", "property": "relaxed structure and formation energy", "method": {"name": "r²SCAN", "program": "dft", "known_error": "On alloys and other crystals with few anions or none in our tests, it missed measured formation enthalpies by 0.05 eV per atom and volumes by 1.5% on average. Its competing phases and elements may have used any of our builds. Put on one zero, their energies agreed within 0.13 meV per atom in nine of ten, but about one magnetic run in fifty ended in another state."}, "notes": ["A learned potential took the relaxation's first steps, and DFT finished it. No distortion of lower symmetry was looked for, except any that an order of spins or orbitals brings, so the crystal may be unstable against one.", "The values with spin–orbit coupling rest on a further run, with no atom moved and the spins started along c. All the others leave it out.", "The hull is built from a list of measured and predicted phases of these elements, in the same method. Most of those were relaxed by a learned potential and then loosely by DFT, which in a few left the potential's cell as it was.", "In our tests the cohesive energies of 22 transition metals missed by 0.4 eV per atom on average, and a compound carries its elements' errors in proportion.", "The states at the Fermi level are averaged over about 0.1 eV.", "A label such as Nb1 counts that element's sites, in the structure's order.", "The formation energy is relative to hcp Hf, ω-Ti (lower in r²SCAN than its usual form) and bcc Nb.", "Our list of phases has no other structure of this formula, so none was compared."], "caution": "Some of these results are doubtful; see the notes after them.", "values": {"formation_energy_eV_per_atom": 0.068, "energy_above_hull_meV_per_atom": 71, "cohesive_energy_eV_per_atom": 6.14, "band_gap_eV": 0.0, "states_at_fermi_level_per_eV_per_atom": 1.5, "unenhanced_sommerfeld_coefficient_mJ_per_K2_per_mol_of_atoms": 3.54, "density_g_per_cm3": 8.89, "volume_Å3_per_atom": 18.3, "magnetic_order": "ferromagnetic", "kind_of_order_is_decided_in_this_method": false, "formation_energy_with_spin_orbit_eV_per_atom": 0.066, "band_gap_with_spin_orbit_eV": 0.0, "dimensions_of_bonding": 3, "is_polar": false, "nearest_neighbours_Å": {"Ti–Nb": 2.82, "Nb–Nb": 2.85, "Hf–Nb": 2.89}, "neighbours": {"Hf": "12 Nb (4 at 2.89, 4 at 2.91 and 4 at 3.32 Å) and 2 Ti at 3.32 Å", "Ti": "12 Nb (4 at 2.82, 4 at 2.89 and 4 at 3.33 Å) and 2 Hf at 3.32 Å", "Nb1": "10 Nb (4 at 2.86 and 6 at 3.32 Å), 2 Hf at 2.89 Å and 2 Ti at 2.89 Å", "Nb2": "2 Ti at 2.82 Å, 10 Nb at 2.85 to 3.47 Å and 2 Hf at 2.91 Å", "Nb3": "10 Nb (8 at 2.85 to 2.93 and 2 at 3.32 Å), 2 Hf at 3.32 Å and 2 Ti at 3.33 Å"}, "lowest_mixture_of_other_formulas": [{"formula": "Nb", "share_of_atoms": 0.75}, {"formula": "HfTi2", "space_group": "P6/mmm", "share_of_atoms": 0.188, "formation_energy_eV_per_atom": -0.017, "structure_is_from": "OQMD"}, {"formula": "Hf", "share_of_atoms": 0.062}], "energy_above_that_mixture_meV_per_atom": 71}, "structure": {"cell": {"a": 6.631, "b": 9.457, "c": 4.669}, "sites": [["Hf", "2a", 0, 0, 0], ["Ti", "2b", 0.5, 0, 0], ["Nb", "4e", 0.25, 0.25, 0], ["Nb", "4h", 0.2619, 0, 0.5], ["Nb", "4j", 0, 0.2495, 0.5]], "relaxed_in": "r²SCAN", "before_relaxation": {"source": "a calculated one from the Alexandria database", "space_group": "Cmmm", "cell": {"a": 6.653, "b": 9.396, "c": 4.727}, "sites": [["Hf", "2a", 0, 0, 0], ["Ti", "2b", 0.5, 0, 0], ["Nb", "4e", 0.25, 0.25, 0], ["Nb", "4h", 0.2613, 0, 0.5], ["Nb", "4j", 0, 0.2489, 0.5]]}}, "notes_on_the_results": {"notes": ["The magnetic order is undecided, since the lowest states are too close to rank with confidence. DFT often gives a metal weak moments that the real one lacks, so this one's may not be real.", "Its states at the Fermi level have no value with spin–orbit coupling, since the ground state and the further runs with it and without it don't all have the same net moment, which may or may not be the coupling's doing."]}, "run_times": {"relaxation_and_ground_state": ["The learned potential PET-MAD, first guess at the structure, which DFT may not use (8 atoms): 10 s on 4 vCPUs (AMD EPYC).", "r²SCAN single point, 6 runs (8 atoms): from 8 s (216 k-points, light settings) to 23 s (252 k-points, spin-polarised, light settings) on 4 vCPUs, summing to 94 s.", "r²SCAN single point, 4 runs (spin-polarised): from 16 s (8 atoms, 648 k-points) to 71 s (16 atoms, 336 k-points) on 16 vCPUs (AMD EPYC), summing to 2.0 min.", "r²SCAN relaxation, 3 runs (spin-polarised, 5 steps): from 17 s (8 atoms, 240 k-points) to 2.0 min (16 atoms, 336 k-points) on 16 vCPUs (AMD EPYC), summing to 2.5 min.", "r²SCAN single point, 5 runs (spin-polarised, light settings): from 42 s (16 atoms, 108 k-points) to 3.0 min (32 atoms, 96 k-points) on 16 vCPUs, summing to 6.7 min.", "r²SCAN single point with band energies (8 atoms, 672 k-points, bands at 260 k-points, spin-polarised): 27 s on 16 vCPUs (AMD EPYC).", "r²SCAN single point with density of states (8 atoms, 126 k-points, 1,008-point k-mesh for the density of states, spin-polarised): 13 s on 16 vCPUs (AMD EPYC).", "r²SCAN+SOC single point with density of states (8 atoms, 126 k-points, 1,008-point k-mesh for the density of states): 37 s on 16 vCPUs (AMD EPYC).", "Together these used 3.5 vCPU-hours."]}}